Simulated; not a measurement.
{"formula": "FrBiTe2", "space_group": "R-3m", "property": "electric field gradients and quadrupole couplings", "method": {"name": "r²SCAN+rVV10", "program": "dft", "known_error": "In our tests on 74 crystals, 83 quadrupole couplings of various elements lay typically 10% from the measured ones, and within 25% four times in five, though small ones can be far off."}, "notes": ["The gradients are for atoms at rest. Vzz is the tensor's principal value of largest size. A coupling is the size of eQVzz/h, for the isotope's tabulated quadrupole moment Q (Stone, IAEA, INDC(NDS)-0833, 2021, and for Bi arXiv:2503.19488). The gradients are calculated with harder PAW data than usual, which can change the gradients at elements other than Bi by about a tenth.", "Spin–orbit coupling is left out, which can move the gradients at and beside Bi and Te. In our tests it moved some heavy elements' by next to nothing, and Bi's in Bi₂Se₃ by over half.", "The remaining notes are on the crystal's structure and ground state.", "Rough estimates, from structures that learned potentials relaxed, put some other structures of this formula higher, and DFT didn't calculate them.", "Nearly all the compounds of Fr from which the hull is built are copies of like elements' compounds, so a missing competing phase is likelier than usual.", "Without spin–orbit coupling, the gap in r²SCAN+rVV10 of a compound of Pb, Bi or Po can be far wider than the real one, as it is in PbTe and Bi₂Te₃.", "With spin–orbit coupling a gap in r²SCAN+rVV10 is usually too narrow, so it needn't be nearer the real one than the gap without."], "values": {"sites": {"Fr": {"Vzz_1e21_V_per_m2": -26.1, "asymmetry": 0.0}, "Bi": {"Vzz_1e21_V_per_m2": 1.48, "asymmetry": 0.0, "Vzz_axis": "along c", "isotope": "209Bi", "quadrupole_coupling_size_MHz": 15.1, "highest_NQR_line_MHz": 2.52}, "Te": {"Vzz_1e21_V_per_m2": -6.08, "asymmetry": 0.0}}}, "structure": {"cell": {"a": 4.584, "c": 27.202}, "sites": [["Fr", "3a", 0, 0, 0], ["Bi", "3b", 0, 0, 0.5], ["Te", "6c", 0, 0, 0.2305]], "relaxed_in": "r²SCAN+rVV10", "starting_structure": "a guess, made by putting other elements into another crystal's structure, with its cell estimated from like compounds, by learned potentials and a fit to DFT's volumes"}, "ground_state": {"method": "r²SCAN+rVV10", "program": "dft", "energy_above_hull_meV_per_atom": 0, "magnetic_order": "none"}, "notes_on_the_results": {"notes": ["By Löwdin's projections, Bi's p orbital along the axis of Vzz holds 0.84 electrons, and the two across it 0.83 each on average. These counts move charge from anions to cations, so they compare only between sites with like neighbours, and to about 0.03 electron. In our tests an imbalance of under 0.2 electron followed the gradient poorly."]}, "run_times": {"this_property": ["r²SCAN+rVV10 single point with electric field gradients (4 atoms, 256 k-points, 800 eV cutoff): 47 s on 4 vCPUs (Intel Xeon).", "r²SCAN+rVV10 single point (4 atoms, 256 k-points): 32 s on 4 vCPUs (Intel Xeon).", "Together these used 5.3 vCPU-minutes."]}}